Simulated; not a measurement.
{"material": "RhSi on AlAs(110)", "family": "semiconductors under one contact", "design": {"semiconductor": "AlAs", "face": "(110)", "contact": "RhSi"}, "name": "RhSi on AlAs(110)", "semiconductor": "AlAs", "semiconductor_face": "(110)", "contact": "RhSi", "contact_structure": "FeSi type", "contact_space_group": "P2_13", "spin": "none, so any magnetic order is left out", "terminating_element": null, "segregated_element": null, "method": "Periodic cells of alternating semiconductor and contact, each with two interfaces and its own orientation of the contact, which takes the strain. The learned potential PET-MAD chose each cell's endings and arrangement. Our DFT code then relaxed all but the semiconductor's middle in r²SCAN (PAW, 480 eV). A barrier joins r²SCAN's Fermi level to the bulk's HSE06 band edges through the electrostatic potential in that middle, with spin–orbit coupling in the valence edge. It and the interface energy are means of the cell's two interfaces. The interface energy is against the bulk semiconductor and the strained contact, whose strain energy is the learned potential's, at the chemical potentials given, which are in the middle of any range that is left free, and against the pure element for any added atoms. That with no reservoir has each cell at the potentials that favour it least, of those that the two crystals allow. A relaxation has settled once its forces are under 0.12 eV/Å and the next step promises under 0.03 eV, or once they are under 0.35 eV/Å and two steps have gained under 0.03 eV.", "check_against_measurements": {"summary": "The calculated electron barriers were compared with 84 published values, for cleanly laid metals and a few silicides on 16 semiconductors, and their difference between two semiconductors under one contact was 0.42 eV off (root mean square), or 0.38 eV without two partly finished cases. Diamond, SiC, GaN and ZnO were then set aside, as their barriers had been 0.6 to 1.2 eV off in separate checks of changing the contact, and on the other eleven it was 0.30 eV off, against 0.58 eV for predicting none, with barriers that were 0.16 eV too low on average, and nearly 0.4 eV on ZnS, ZnTe and CdTe. The difference between two contacts on one III–V crystal was worse than predicting none, and so was that between two nitrides or other such compounds on Si or Ge. On Ge, counting a later comparison, six of the seven contacts that were calculated under 0.35 eV measure 0.49 to 0.60. The ordered alloys, InAs, GaSb, AlSb, AlP, BP, BAs, BeTe, CdSe, the polar faces of CdS, compound contacts on any of these but Si and Ge, hole barriers, interface energies and the effect of changing the face are unchecked.", "properties": {"electron barrier": {"bar": "missed, with an error in a change of 0.42 eV, against a bar of 0.40 and 1.50 for predicting no change, once two partly finished cases are counted", "least_change_taken_as_resolved": "0.45 eV"}}, "failed": {"a barrier's change between two contacts on one III–V crystal": "an error in a change of 0.22 eV, against a bar of 0.40 and 0.17 for predicting no change", "a barrier's change between two nitrides or other such compounds on Si or Ge": "an error in a change of 0.36 eV, against a bar of 0.40 and 0.26 for predicting no change"}}, "notes": ["arsenic's chemical potential is against its layers as r²SCAN relaxed them, which lie much further apart than in grey arsenic", "every interface is clean and at 0 K; the search lets the outer 3 to 4 Å of each crystal mix, which for a reactive metal can take up most or all of the contact, as that may be only 11 Å thick", "the search is short and can miss the lowest arrangement, and the barriers have no image lowering or band bending", "the k-mesh is shifted to leave out the zone's centre, so states at a band's very edge aren't sampled; a negative barrier means that the Fermi level lies in the band, and its size is rough", "VASP supplied the band edges' small steps from the k-mesh to the true extrema, and the spin–orbit shift"], "electron_barrier_eV": 0.92, "hole_barrier_eV": 1.08, "hse06_band_gap_eV": 1.99, "interface_energy_J_per_m2": 1.23, "interface_energy_with_no_reservoir_J_per_m2": 1.94, "values_are": "means over the cells", "cells_without_a_result": 0, "barrier_standard_error_eV": 0.08, "barrier_standard_error_is": "from the 0.14 eV by which such a contact's cells usually scatter", "chemical_potentials_against_the_elements_eV": {"Al": -0.63, "As": -0.63, "Rh": -0.81, "Si": -0.81}, "cells": [{"contact_face": "(110)", "contact_strains_percent": [-1.0, -1.0], "area_angstrom2": 91.1, "formula": "Al53As52Rh48Si41", "electron_barrier_eV": 0.86, "hole_barrier_eV": 1.14, "interface_energy_J_per_m2": 1.21, "rough_electron_barriers_at_the_semiconductors_upper_and_lower_faces_from_the_field_in_its_middle_eV": [0.74, 0.98], "k_mesh": [4, 2, 1], "largest_force_eV_per_angstrom": 0.033, "relaxation_settled": true, "thickest_mixed_layer_angstrom": 0.0, "contact_atoms": 89, "contact_atoms_over_3.6_angstrom_from_the_semiconductors": 53, "structure_from_the_learned_potential": {"lattice_angstrom": [[8.028, 0.0, 0.0], [0.0, 11.353, 0.0], [-1.829, -4.261, 38.785]], "species": ["Si", "Si", "Si", "Si", "Si", "Si", "Rh", "Rh", "Rh", "Si", "Si", "Si", "Rh", "Rh", "Rh", "Rh", "Rh", "Rh", "Si", "Rh", "Si", "Rh", "Rh", "Al", "As", "Al", "Al", "As", "As", "Al", "As", "As", "As", "As", "Al", "Al", "As", "Al", "Al", "Al", "Al", "Al", "As", "Al", "As", "As", "As", "Al", "As", "Al", "As", "Al", "As", "Al", "As", "Al", "As", "Al", "As", "Al", "As", "Al", "As", "Al", "As", "Al", "As", "Al", "As", "Al", "As", "Al", "As", "Al", "As", "Al", "As", "Al", "As", "Al", "As", "Al", "As", "Al", "As", "Al", "As", "Al", "As", "Al", "As", "Al", "As", "Al", "As", "Al", "As", "Al", "As", "Al", "As", "Al", "As", "As", "As", "As", "As", "Al", "Al", "Al", "Al", "Al", "Al", "As", "Al", "Al", "As", "As", "As", "As", "As", "As", "Al", "Al", "As", "Al", "Al", "Al", "Rh", "Rh", "Si", "Rh", "Si", "Si", "Rh", "Rh", "Rh", "Rh", "Rh", "Rh", "Si", "Si", "Si", "Rh", "Rh", "Rh", "Si", "Si", "Si", "Si", "Si", "Si", "Si", "Si", "Si", "Rh", "Rh", "Rh", "Rh", "Rh", "Rh", "Rh", "Rh", "Rh", "Rh", "Rh", "Rh", "Si", "Si", "Si", "Si", "Si", "Si", "Si", "Si", "Si", "Si", "Si", "Si", "Rh", "Rh", "Rh", "Rh", "Rh", "Rh", "Rh", "Rh", "Rh", "Rh", "Rh", "Rh", "Si", "Si", "Si"], "cartesian_positions_angstrom": [[1.633, 9.736, -16.213], [4.309, 5.912, -16.141], [6.986, 2.182, -16.061], [1.567, 6.873, -15.804], [6.962, 10.637, -15.734], [4.318, 3.053, -15.69], [2.393, 4.518, -15.239], [5.117, 0.725, -15.213], [7.719, 8.334, -15.21], [1.618, 2.257, -15.068], [4.27, 9.764, -14.997], [6.84, 5.963, -14.84], [5.036, 7.555, -14.446], [2.482, 11.408, -14.35], [7.79, 3.812, -14.15], [2.337, 8.566, -14.232], [7.797, 1.01, -14.157], [4.966, 4.712, -14.076], [3.2, 6.284, -13.625], [0.788, 6.332, -13.569], [0.629, 10.15, -13.598], [6.175, 10.085, -13.521], [3.67, 2.383, -13.468], [6.127, 2.351, -12.863], [4.252, 11.425, -12.675], [6.665, 7.622, -12.593], [1.37, 2.028, -12.47], [3.514, 4.299, -12.01], [0.816, 4.521, -11.999], [1.428, 8.063, -11.977], [7.656, 9.729, -11.506], [6.052, 1.649, -10.208], [6.059, 6.938, -10.19], [1.871, 1.396, -10.084], [4.033, 0.228, -10.107], [4.04, 5.607, -9.948], [2.102, 7.123, -9.86], [0.104, 5.663, -9.905], [7.885, 11.433, -9.791], [6.007, 8.436, -8.128], [1.968, 2.808, -8.048], [6.008, 2.826, -8.052], [4.074, 10.003, -8.149], [2.062, 8.607, -7.959], [3.986, 4.195, -7.982], [8.017, 4.216, -7.973], [7.994, 9.88, -7.937], [0.0, 0.0, -6.021], [6.021, 7.095, -6.021], [0.0, 5.676, -6.021], [6.021, 1.419, -6.021], [4.014, 0.0, -6.021], [2.007, 7.095, -6.021], [4.014, 5.676, -6.021], [2.007, 1.419, -6.021], [2.007, 2.838, -4.014], [0.0, 9.934, -4.014], [2.007, 8.514, -4.014], [0.0, 4.257, -4.014], [6.021, 2.838, -4.014], [4.014, 9.934, -4.014], [6.021, 8.514, -4.014], [4.014, 4.257, -4.014], [4.014, 5.676, -2.007], [2.007, 1.419, -2.007], [4.014, 0.0, -2.007], [2.007, 7.095, -2.007], [8.028, 5.676, -2.007], [6.021, 1.419, -2.007], [8.028, 0.0, -2.007], [6.021, 7.095, -2.007], [6.021, 8.514, 0.0], [4.014, 4.257, 0.0], [6.021, 2.838, 0.0], [4.014, 9.934, 0.0], [2.007, 8.514, 0.0], [0.0, 4.257, 0.0], [2.007, 2.838, 0.0], [0.0, 9.934, 0.0], [0.0, 0.0, 2.007], [6.021, 7.095, 2.007], [0.0, 5.676, 2.007], [6.021, 1.419, 2.007], [4.014, 0.0, 2.007], [2.007, 7.095, 2.007], [4.014, 5.676, 2.007], [2.007, 1.419, 2.007], [2.007, 2.838, 4.014], [0.0, 9.934, 4.014], [2.007, 8.514, 4.014], [0.0, 4.257, 4.014], [6.021, 2.838, 4.014], [4.014, 9.934, 4.014], [6.021, 8.514, 4.014], [4.014, 4.257, 4.014], [4.014, 5.676, 6.021], [2.007, 1.419, 6.021], [4.014, 0.0, 6.021], [2.007, 7.095, 6.021], [0.0, 5.676, 6.021], [6.021, 1.419, 6.021], [0.0, 0.0, 6.021], [6.021, 7.095, 6.021], [8.016, 4.189, 7.936], [4.043, 9.952, 8.02], [8.003, 9.942, 8.058], [4.015, 4.22, 8.048], [1.999, 2.823, 8.002], [2.026, 8.568, 8.014], [6.0, 2.792, 8.07], [6.024, 8.497, 8.068], [0.064, 5.84, 9.685], [3.954, 11.42, 9.966], [1.922, 1.398, 9.985], [4.022, 5.641, 10.038], [7.977, 11.318, 10.099], [2.104, 7.151, 9.997], [6.039, 7.072, 10.095], [5.98, 1.475, 10.25], [0.015, 4.427, 11.64], [4.008, 9.959, 11.981], [0.082, 9.8, 12.07], [1.714, 2.664, 12.063], [5.814, 3.287, 12.207], [3.651, 4.533, 12.265], [7.082, 7.563, 12.338], [1.888, 7.777, 12.406], [5.235, 0.696, 12.93], [6.02, 9.73, 13.465], [0.525, 6.051, 13.607], [2.625, 11.407, 13.654], [3.478, 2.29, 13.699], [7.94, 3.771, 13.932], [5.121, 7.536, 13.914], [3.323, 9.117, 14.24], [0.802, 1.621, 14.313], [3.288, 6.167, 14.194], [5.989, 5.376, 14.445], [0.732, 10.143, 14.45], [6.109, 2.465, 14.557], [6.971, 11.566, 15.011], [1.507, 7.752, 15.04], [4.219, 4.012, 15.242], [4.528, 11.509, 15.364], [7.122, 7.83, 15.363], [1.798, 4.025, 15.431], [2.58, 1.757, 15.916], [7.883, 5.557, 15.928], [5.22, 9.294, 15.898], [2.49, 10.218, 16.276], [7.872, 2.607, 16.375], [5.186, 6.418, 16.38], [2.453, 5.589, 17.02], [7.843, 9.39, 16.967], [5.196, 1.77, 17.008], [3.263, 7.804, 16.767], [0.629, 0.289, 16.908], [5.969, 4.06, 16.989], [0.599, 7.178, 17.694], [5.99, 10.934, 17.74], [3.304, 3.372, 17.737], [5.922, 8.116, 17.971], [3.297, 0.534, 17.94], [0.601, 4.32, 17.984], [4.376, 5.846, 18.603], [1.795, 9.583, 18.576], [7.116, 2.017, 18.629], [6.836, 5.82, 18.647], [4.19, 9.62, 18.676], [1.518, 2.009, 18.657], [7.878, 11.129, 19.23], [5.177, 3.584, 19.261], [2.492, 7.354, 19.212], [7.819, 8.292, 19.71], [5.176, 0.702, 19.75], [2.471, 4.5, 19.713], [5.14, 7.471, 20.325], [2.493, 11.22, 20.306], [7.836, 3.67, 20.304], [5.969, 9.753, 20.382], [3.316, 2.131, 20.358], [0.61, 5.986, 20.308], [3.303, 9.073, 20.998], [0.642, 1.469, 20.968], [5.963, 5.286, 20.962], [0.625, 9.978, 21.223], [5.979, 2.428, 21.24], [3.286, 6.204, 21.232], [7.122, 7.706, 22.021], [4.456, 11.491, 22.138], [1.713, 3.92, 21.967], [1.513, 7.702, 21.986], [6.848, 11.503, 21.983], [4.151, 3.904, 21.991]]}, "structure_relaxed_in_r2scan": {"lattice_angstrom": [[8.028, 0.0, 0.0], [0.0, 11.353, 0.0], [-1.767, -4.197, 38.747]], "species": ["Si", "Si", "Si", "Si", "Si", "Si", "Rh", "Rh", "Rh", "Si", "Si", "Si", "Rh", "Rh", "Rh", "Rh", "Rh", "Rh", "Si", "Rh", "Si", "Rh", "Rh", "Al", "As", "Al", "Al", "As", "As", "Al", "As", "As", "As", "As", "Al", "Al", "As", "Al", "Al", "Al", "Al", "Al", "As", "Al", "As", "As", "As", "Al", "As", "Al", "As", "Al", "As", "Al", "As", "Al", "As", "Al", "As", "Al", "As", "Al", "As", "Al", "As", "Al", "As", "Al", "As", "Al", "As", "Al", "As", "Al", "As", "Al", "As", "Al", "As", "Al", "As", "Al", "As", "Al", "As", "Al", "As", "Al", "As", "Al", "As", "Al", "As", "Al", "As", "Al", "As", "Al", "As", "Al", "As", "Al", "As", "As", "As", "As", "As", "Al", "Al", "Al", "Al", "Al", "Al", "As", "Al", "Al", "As", "As", "As", "As", "As", "As", "Al", "Al", "As", "Al", "Al", "Al", "Rh", "Rh", "Si", "Rh", "Si", "Si", "Rh", "Rh", "Rh", "Rh", "Rh", "Rh", "Si", "Si", "Si", "Rh", "Rh", "Rh", "Si", "Si", "Si", "Si", "Si", "Si", "Si", "Si", "Si", "Rh", "Rh", "Rh", "Rh", "Rh", "Rh", "Rh", "Rh", "Rh", "Rh", "Rh", "Rh", "Si", "Si", "Si", "Si", "Si", "Si", "Si", "Si", "Si", "Si", "Si", "Si", "Rh", "Rh", "Rh", "Rh", "Rh", "Rh", "Rh", "Rh", "Rh", "Rh", "Rh", "Rh", "Si", "Si", "Si"], "cartesian_positions_angstrom": [[1.612, 9.688, -16.196], [4.275, 5.877, -16.156], [6.972, 2.135, -16.066], [1.582, 6.855, -15.771], [6.946, 10.619, -15.738], [4.297, 3.011, -15.715], [2.396, 4.501, -15.201], [5.103, 0.734, -15.187], [7.725, 8.327, -15.167], [1.612, 2.22, -15.074], [4.31, 9.736, -15.033], [6.864, 5.95, -14.932], [5.046, 7.528, -14.442], [2.49, 11.383, -14.398], [7.808, 3.816, -14.245], [2.368, 8.559, -14.205], [7.803, 0.994, -14.122], [4.961, 4.689, -14.109], [3.21, 6.268, -13.611], [0.785, 6.305, -13.53], [0.631, 10.125, -13.597], [6.175, 10.064, -13.519], [3.641, 2.368, -13.469], [6.121, 2.331, -12.91], [4.243, 11.383, -12.684], [6.707, 7.61, -12.62], [1.345, 2.029, -12.438], [3.482, 4.282, -12.011], [0.826, 4.484, -12.001], [1.433, 8.07, -11.96], [7.659, 9.714, -11.48], [6.047, 1.657, -10.217], [6.057, 6.941, -10.203], [1.876, 1.393, -10.065], [4.035, 0.232, -10.12], [4.044, 5.6, -9.958], [2.104, 7.104, -9.851], [0.097, 5.654, -9.917], [7.88, 11.439, -9.792], [6.006, 8.425, -8.137], [1.973, 2.814, -8.047], [6.013, 2.825, -8.058], [4.077, 10.002, -8.149], [2.055, 8.607, -7.967], [3.993, 4.2, -7.978], [8.021, 4.22, -7.964], [7.984, 9.878, -7.937], [0.0, 0.0, -6.021], [6.021, 7.095, -6.021], [0.0, 5.676, -6.021], [6.021, 1.419, -6.021], [4.014, 0.0, -6.021], [2.007, 7.095, -6.021], [4.014, 5.676, -6.021], [2.007, 1.419, -6.021], [2.007, 2.838, -4.014], [0.0, 9.934, -4.014], [2.007, 8.514, -4.014], [0.0, 4.257, -4.014], [6.021, 2.838, -4.014], [4.014, 9.934, -4.014], [6.021, 8.514, -4.014], [4.014, 4.257, -4.014], [4.014, 5.676, -2.007], [2.007, 1.419, -2.007], [4.014, 0.0, -2.007], [2.007, 7.095, -2.007], [8.028, 5.676, -2.007], [6.021, 1.419, -2.007], [8.028, 0.0, -2.007], [6.021, 7.095, -2.007], [6.021, 8.514, 0.0], [4.014, 4.257, 0.0], [6.021, 2.838, 0.0], [4.014, 9.934, 0.0], [2.007, 8.514, 0.0], [0.0, 4.257, 0.0], [2.007, 2.838, 0.0], [0.0, 9.934, 0.0], [0.0, 0.0, 2.007], [6.021, 7.095, 2.007], [0.0, 5.676, 2.007], [6.021, 1.419, 2.007], [4.014, 0.0, 2.007], [2.007, 7.095, 2.007], [4.014, 5.676, 2.007], [2.007, 1.419, 2.007], [2.007, 2.838, 4.014], [0.0, 9.934, 4.014], [2.007, 8.514, 4.014], [0.0, 4.257, 4.014], [6.021, 2.838, 4.014], [4.014, 9.934, 4.014], [6.021, 8.514, 4.014], [4.014, 4.257, 4.014], [4.014, 5.676, 6.021], [2.007, 1.419, 6.021], [4.014, 0.0, 6.021], [2.007, 7.095, 6.021], [0.0, 5.676, 6.021], [6.021, 1.419, 6.021], [0.0, 0.0, 6.021], [6.021, 7.095, 6.021], [8.011, 4.202, 7.944], [4.043, 9.939, 8.002], [7.998, 9.943, 8.056], [4.004, 4.226, 8.047], [1.987, 2.822, 8.014], [2.019, 8.573, 8.015], [5.993, 2.794, 8.081], [6.027, 8.491, 8.074], [0.082, 5.842, 9.719], [3.936, 11.403, 9.944], [1.902, 1.367, 9.979], [4.023, 5.65, 10.044], [7.942, 11.294, 10.126], [2.112, 7.18, 10.008], [6.051, 7.087, 10.11], [5.946, 1.456, 10.247], [-0.017, 4.337, 11.586], [3.996, 10.002, 11.994], [0.035, 9.785, 12.136], [1.677, 2.619, 12.067], [5.77, 3.325, 12.239], [3.56, 4.501, 12.224], [7.071, 7.489, 12.414], [1.833, 7.831, 12.415], [5.267, 0.721, 12.968], [5.978, 9.721, 13.479], [0.574, 6.011, 13.599], [2.604, 11.379, 13.669], [3.474, 2.28, 13.703], [7.925, 3.758, 13.913], [5.062, 7.486, 13.853], [3.281, 9.071, 14.203], [0.803, 1.588, 14.265], [3.298, 6.082, 14.196], [6.009, 5.4, 14.428], [0.695, 10.122, 14.526], [6.117, 2.455, 14.586], [6.96, 11.567, 15.102], [1.512, 7.666, 15.094], [4.251, 3.997, 15.254], [4.478, 11.493, 15.343], [7.095, 7.846, 15.298], [1.771, 3.988, 15.4], [2.558, 1.724, 15.922], [7.91, 5.552, 15.922], [5.235, 9.287, 15.909], [2.516, 10.212, 16.272], [7.913, 2.631, 16.373], [5.254, 6.444, 16.393], [2.489, 5.593, 16.962], [7.873, 9.402, 16.924], [5.208, 1.79, 16.98], [3.332, 7.854, 16.77], [0.674, 0.35, 16.902], [6.032, 4.114, 16.964], [0.659, 7.176, 17.596], [6.035, 10.922, 17.653], [3.36, 3.36, 17.64], [6.002, 8.104, 18.004], [3.341, 0.518, 17.98], [0.662, 4.314, 18.012], [4.377, 5.849, 18.593], [1.76, 9.605, 18.549], [7.085, 2.028, 18.624], [6.882, 5.837, 18.631], [4.219, 9.618, 18.63], [1.548, 2.042, 18.641], [7.896, 11.15, 19.218], [5.207, 3.588, 19.243], [2.525, 7.377, 19.188], [7.873, 8.316, 19.682], [5.2, 0.726, 19.725], [2.515, 4.53, 19.681], [5.196, 7.48, 20.298], [2.543, 11.25, 20.29], [7.865, 3.685, 20.299], [6.033, 9.815, 20.358], [3.36, 2.229, 20.327], [0.662, 6.045, 20.285], [3.37, 9.06, 20.92], [0.686, 1.47, 20.918], [6.017, 5.272, 20.92], [0.686, 9.988, 21.25], [6.018, 2.433, 21.306], [3.336, 6.218, 21.263], [7.122, 7.728, 21.996], [4.439, 11.504, 22.075], [1.737, 3.944, 21.954], [1.551, 7.734, 21.946], [6.884, 11.533, 21.974], [4.196, 3.958, 21.978]]}}, {"contact_face": "(110)", "contact_strains_percent": [-1.0, -1.0], "area_angstrom2": 91.1, "formula": "Al54As51Rh48Si39", "electron_barrier_eV": 0.97, "hole_barrier_eV": 1.02, "interface_energy_J_per_m2": 1.21, "rough_electron_barriers_at_the_semiconductors_upper_and_lower_faces_from_the_field_in_its_middle_eV": [1.07, 0.88], "k_mesh": [4, 2, 1], "largest_force_eV_per_angstrom": 0.026, "relaxation_settled": true, "thickest_mixed_layer_angstrom": 0.0, "contact_atoms": 87, "contact_atoms_over_3.6_angstrom_from_the_semiconductors": 48, "structure_from_the_learned_potential": {"lattice_angstrom": [[8.028, 0.0, 0.0], [0.0, 11.353, 0.0], [-1.955, 1.014, 37.871]], "species": ["Si", "Si", "Si", "Si", "Si", "Si", "Rh", "Si", "Rh", "Rh", "Si", "Si", "Rh", "Rh", "Rh", "Rh", "Rh", "Rh", "Si", "Si", "Rh", "Rh", "Rh", "Al", "Al", "As", "Al", "Al", "As", "As", "Al", "As", "Al", "Al", "As", "As", "As", "Al", "Al", "Al", "Al", "As", "Al", "As", "Al", "As", "As", "Al", "As", "Al", "As", "Al", "As", "Al", "As", "Al", "As", "Al", "As", "Al", "As", "Al", "As", "Al", "As", "Al", "As", "Al", "As", "Al", "As", "Al", "As", "Al", "As", "Al", "As", "Al", "As", "Al", "As", "Al", "As", "Al", "As", "Al", "As", "Al", "As", "Al", "As", "Al", "As", "Al", "As", "Al", "As", "Al", "As", "Al", "As", "Al", "As", "As", "As", "As", "Al", "As", "Al", "Al", "Al", "Al", "Al", "As", "Al", "Al", "As", "As", "As", "As", "As", "As", "Al", "As", "Al", "Al", "Al", "Al", "Rh", "Rh", "Rh", "Si", "Rh", "Rh", "Rh", "Rh", "Rh", "Rh", "Si", "Si", "Si", "Rh", "Rh", "Rh", "Si", "Si", "Si", "Si", "Si", "Si", "Si", "Si", "Si", "Rh", "Rh", "Rh", "Rh", "Rh", "Rh", "Rh", "Rh", "Rh", "Rh", "Rh", "Rh", "Si", "Si", "Si", "Si", "Si", "Si", "Si", "Si", "Si", "Si", "Si", "Si", "Rh", "Rh", "Rh", "Rh", "Rh", "Rh", "Rh", "Rh", "Rh", "Rh", "Rh", "Rh", "Si", "Si", "Si"], "cartesian_positions_angstrom": [[0.76, 4.381, -15.801], [3.448, 0.595, -15.749], [6.143, 8.14, -15.694], [3.48, 3.48, -15.326], [6.129, 11.037, -15.253], [0.742, 7.26, -15.211], [2.627, 5.722, -14.736], [0.806, 0.496, -14.691], [8.006, 9.573, -14.665], [5.307, 2.024, -14.642], [3.409, 8.102, -14.597], [6.062, 4.327, -14.534], [7.989, 2.663, -14.211], [5.266, 6.493, -14.104], [2.611, 10.313, -14.004], [5.303, 9.327, -13.767], [7.983, 5.46, -13.793], [2.673, 1.808, -13.7], [1.811, 4.057, -13.167], [4.451, 0.224, -13.109], [1.398, 7.799, -12.96], [6.949, 0.294, -12.911], [4.133, 4.165, -12.76], [6.89, 7.567, -12.572], [3.45, 6.548, -12.483], [0.894, 10.001, -12.278], [6.126, 2.629, -12.207], [0.82, 1.681, -12.042], [-0.004, 4.162, -11.616], [5.475, 10.004, -11.452], [3.52, 2.331, -11.368], [2.177, 7.102, -10.345], [4.309, 5.253, -10.376], [7.502, 11.17, -10.342], [6.123, 7.004, -10.137], [5.813, 1.63, -9.839], [1.914, 1.268, -9.827], [0.17, 5.791, -9.845], [4.031, 11.269, -9.875], [2.025, 8.471, -8.166], [6.069, 8.414, -8.098], [8.014, 9.93, -8.183], [2.005, 2.869, -7.954], [3.966, 4.335, -8.085], [5.968, 2.976, -7.874], [0.023, 4.26, -7.959], [4.044, 9.822, -7.948], [0.0, 0.0, -6.021], [6.021, 7.095, -6.021], [0.0, 5.676, -6.021], [6.021, 1.419, -6.021], [4.014, 0.0, -6.021], [2.007, 7.095, -6.021], [4.014, 5.676, -6.021], [2.007, 1.419, -6.021], [2.007, 2.838, -4.014], [0.0, 9.934, -4.014], [2.007, 8.514, -4.014], [0.0, 4.257, -4.014], [6.021, 2.838, -4.014], [4.014, 9.934, -4.014], [6.021, 8.514, -4.014], [4.014, 4.257, -4.014], [4.014, 5.676, -2.007], [2.007, 1.419, -2.007], [4.014, 0.0, -2.007], [2.007, 7.095, -2.007], [8.028, 5.676, -2.007], [6.021, 1.419, -2.007], [8.028, 0.0, -2.007], [6.021, 7.095, -2.007], [6.021, 8.514, 0.0], [4.014, 4.257, 0.0], [6.021, 2.838, 0.0], [4.014, 9.934, 0.0], [2.007, 8.514, 0.0], [0.0, 4.257, 0.0], [2.007, 2.838, 0.0], [0.0, 9.934, 0.0], [0.0, 0.0, 2.007], [6.021, 7.095, 2.007], [0.0, 5.676, 2.007], [6.021, 1.419, 2.007], [4.014, 0.0, 2.007], [2.007, 7.095, 2.007], [4.014, 5.676, 2.007], [2.007, 1.419, 2.007], [2.007, 2.838, 4.014], [0.0, 9.934, 4.014], [2.007, 8.514, 4.014], [0.0, 4.257, 4.014], [6.021, 2.838, 4.014], [4.014, 9.934, 4.014], [6.021, 8.514, 4.014], [4.014, 4.257, 4.014], [4.014, 5.676, 6.021], [2.007, 1.419, 6.021], [4.014, 0.0, 6.021], [2.007, 7.095, 6.021], [0.0, 5.676, 6.021], [6.021, 1.419, 6.021], [0.0, 0.0, 6.021], [6.021, 7.095, 6.021], [0.002, 4.109, 7.87], [4.017, 4.165, 7.96], [4.017, 10.037, 8.09], [2.01, 8.643, 7.951], [8.015, 9.983, 8.112], [6.027, 2.768, 8.045], [5.988, 8.554, 8.068], [2.02, 2.731, 8.132], [7.858, 5.735, 9.598], [3.949, 5.69, 9.832], [1.871, 7.005, 9.739], [0.203, 11.427, 10.138], [4.126, 11.48, 10.16], [5.951, 7.143, 10.103], [6.177, 1.469, 10.131], [2.101, 1.566, 10.392], [4.986, 9.58, 11.585], [7.934, 4.54, 11.691], [4.089, 4.104, 11.767], [1.583, 7.246, 12.111], [1.29, 10.009, 12.33], [6.695, 2.402, 12.398], [4.241, 6.482, 12.539], [1.626, 3.277, 12.925], [6.809, 7.223, 13.01], [0.728, 0.953, 13.098], [3.273, 8.698, 13.142], [6.039, 4.81, 13.213], [4.208, 11.062, 13.261], [0.67, 5.599, 13.786], [5.966, 9.427, 13.916], [3.381, 1.754, 13.963], [0.637, 8.489, 14.108], [3.361, 4.619, 14.184], [6.062, 0.886, 14.246], [7.817, 10.738, 14.741], [5.176, 3.11, 14.801], [2.467, 6.908, 14.752], [2.282, 10.67, 14.887], [7.67, 3.126, 14.87], [4.901, 6.949, 14.898], [1.459, 1.59, 15.339], [6.85, 5.39, 15.428], [4.153, 9.19, 15.468], [1.522, 4.425, 15.815], [6.844, 8.244, 15.856], [4.182, 0.674, 15.937], [1.494, 9.079, 16.503], [4.159, 5.297, 16.494], [6.864, 1.508, 16.5], [0.678, 6.769, 16.431], [3.361, 2.978, 16.553], [6.021, 10.52, 16.554], [3.34, 7.512, 17.215], [6.034, 3.718, 17.165], [0.669, 11.29, 17.155], [6.034, 6.563, 17.509], [0.688, 2.771, 17.511], [3.346, 10.355, 17.541], [7.644, 8.822, 18.182], [2.251, 5.06, 18.154], [4.963, 1.266, 18.209], [5.159, 8.827, 18.19], [7.836, 5.049, 18.141], [2.483, 1.258, 18.162], [4.169, 3.509, 18.79], [6.854, 11.068, 18.801], [1.487, 7.303, 18.784], [4.175, 6.347, 19.223], [6.865, 2.556, 19.208], [1.492, 10.128, 19.235], [6.844, 7.194, 19.846], [1.515, 3.403, 19.812], [4.173, 10.974, 19.869], [6.028, 4.839, 19.819], [0.686, 1.047, 19.816], [3.348, 8.659, 19.863], [0.667, 5.631, 20.475], [3.35, 1.824, 20.543], [6.018, 9.409, 20.529], [3.353, 4.666, 20.83], [6.039, 0.899, 20.849], [0.659, 8.461, 20.859], [4.962, 6.939, 21.481], [7.714, 3.141, 21.46], [2.253, 10.736, 21.534], [2.485, 6.945, 21.499], [5.164, 3.161, 21.478], [7.828, 10.714, 21.536]]}, "structure_relaxed_in_r2scan": {"lattice_angstrom": [[8.028, 0.0, 0.0], [0.0, 11.353, 0.0], [-1.968, 1.035, 37.876]], "species": ["Si", "Si", "Si", "Si", "Si", "Si", "Rh", "Si", "Rh", "Rh", "Si", "Si", "Rh", "Rh", "Rh", "Rh", "Rh", "Rh", "Si", "Si", "Rh", "Rh", "Rh", "Al", "Al", "As", "Al", "Al", "As", "As", "Al", "As", "Al", "Al", "As", "As", "As", "Al", "Al", "Al", "Al", "As", "Al", "As", "Al", "As", "As", "Al", "As", "Al", "As", "Al", "As", "Al", "As", "Al", "As", "Al", "As", "Al", "As", "Al", "As", "Al", "As", "Al", "As", "Al", "As", "Al", "As", "Al", "As", "Al", "As", "Al", "As", "Al", "As", "Al", "As", "Al", "As", "Al", "As", "Al", "As", "Al", "As", "Al", "As", "Al", "As", "Al", "As", "Al", "As", "Al", "As", "Al", "As", "Al", "As", "As", "As", "As", "Al", "As", "Al", "Al", "Al", "Al", "Al", "As", "Al", "Al", "As", "As", "As", "As", "As", "As", "Al", "As", "Al", "Al", "Al", "Al", "Rh", "Rh", "Rh", "Si", "Rh", "Rh", "Rh", "Rh", "Rh", "Rh", "Si", "Si", "Si", "Rh", "Rh", "Rh", "Si", "Si", "Si", "Si", "Si", "Si", "Si", "Si", "Si", "Rh", "Rh", "Rh", "Rh", "Rh", "Rh", "Rh", "Rh", "Rh", "Rh", "Rh", "Rh", "Si", "Si", "Si", "Si", "Si", "Si", "Si", "Si", "Si", "Si", "Si", "Si", "Rh", "Rh", "Rh", "Rh", "Rh", "Rh", "Rh", "Rh", "Rh", "Rh", "Rh", "Rh", "Si", "Si", "Si"], "cartesian_positions_angstrom": [[0.761, 4.357, -15.804], [3.484, 0.614, -15.751], [6.153, 8.112, -15.7], [3.486, 3.469, -15.305], [6.14, 11.038, -15.272], [0.763, 7.248, -15.217], [2.626, 5.712, -14.702], [0.798, 0.504, -14.648], [8.028, 9.56, -14.632], [5.334, 2.018, -14.663], [3.426, 8.084, -14.634], [6.077, 4.315, -14.589], [8.005, 2.688, -14.216], [5.273, 6.471, -14.117], [2.623, 10.29, -14.026], [5.316, 9.314, -13.789], [8.009, 5.468, -13.783], [2.702, 1.765, -13.666], [1.83, 4.026, -13.144], [4.476, 0.221, -13.137], [1.433, 7.806, -12.962], [6.953, 0.246, -12.894], [4.124, 4.186, -12.717], [6.911, 7.595, -12.612], [3.463, 6.551, -12.482], [0.964, 10.004, -12.258], [6.124, 2.589, -12.253], [0.816, 1.671, -12.036], [-0.01, 4.083, -11.599], [5.434, 9.994, -11.447], [3.512, 2.377, -11.321], [2.182, 7.094, -10.328], [4.276, 5.26, -10.363], [7.49, 11.163, -10.351], [6.126, 6.997, -10.149], [5.799, 1.605, -9.84], [1.913, 1.245, -9.809], [0.169, 5.769, -9.879], [4.022, 11.25, -9.838], [2.015, 8.465, -8.17], [6.07, 8.411, -8.111], [8.009, 9.937, -8.175], [2.002, 2.864, -7.962], [3.96, 4.337, -8.068], [5.961, 2.972, -7.888], [0.019, 4.261, -7.964], [4.039, 9.809, -7.924], [0.0, 0.0, -6.021], [6.021, 7.095, -6.021], [0.0, 5.676, -6.021], [6.021, 1.419, -6.021], [4.014, 0.0, -6.021], [2.007, 7.095, -6.021], [4.014, 5.676, -6.021], [2.007, 1.419, -6.021], [2.007, 2.838, -4.014], [0.0, 9.934, -4.014], [2.007, 8.514, -4.014], [0.0, 4.257, -4.014], [6.021, 2.838, -4.014], [4.014, 9.934, -4.014], [6.021, 8.514, -4.014], [4.014, 4.257, -4.014], [4.014, 5.676, -2.007], [2.007, 1.419, -2.007], [4.014, 0.0, -2.007], [2.007, 7.095, -2.007], [8.028, 5.676, -2.007], [6.021, 1.419, -2.007], [8.028, 0.0, -2.007], [6.021, 7.095, -2.007], [6.021, 8.514, 0.0], [4.014, 4.257, 0.0], [6.021, 2.838, 0.0], [4.014, 9.934, 0.0], [2.007, 8.514, 0.0], [0.0, 4.257, 0.0], [2.007, 2.838, 0.0], [0.0, 9.934, 0.0], [0.0, 0.0, 2.007], [6.021, 7.095, 2.007], [0.0, 5.676, 2.007], [6.021, 1.419, 2.007], [4.014, 0.0, 2.007], [2.007, 7.095, 2.007], [4.014, 5.676, 2.007], [2.007, 1.419, 2.007], [2.007, 2.838, 4.014], [0.0, 9.934, 4.014], [2.007, 8.514, 4.014], [0.0, 4.257, 4.014], [6.021, 2.838, 4.014], [4.014, 9.934, 4.014], [6.021, 8.514, 4.014], [4.014, 4.257, 4.014], [4.014, 5.676, 6.021], [2.007, 1.419, 6.021], [4.014, 0.0, 6.021], [2.007, 7.095, 6.021], [0.0, 5.676, 6.021], [6.021, 1.419, 6.021], [0.0, 0.0, 6.021], [6.021, 7.095, 6.021], [0.004, 4.108, 7.874], [4.015, 4.157, 7.959], [4.019, 10.04, 8.096], [2.013, 8.633, 7.956], [8.008, 9.963, 8.081], [6.033, 2.757, 8.061], [5.973, 8.55, 8.057], [2.026, 2.718, 8.133], [7.846, 5.72, 9.618], [3.916, 5.662, 9.847], [1.852, 7.002, 9.742], [0.226, 11.393, 10.095], [4.15, 11.463, 10.194], [5.915, 7.114, 10.069], [6.21, 1.442, 10.149], [2.119, 1.52, 10.342], [5.026, 9.519, 11.572], [7.967, 4.519, 11.706], [4.121, 4.087, 11.794], [1.576, 7.282, 12.119], [1.26, 10.048, 12.333], [6.744, 2.394, 12.417], [4.251, 6.504, 12.529], [1.58, 3.293, 13.045], [6.826, 7.252, 13.042], [0.732, 0.972, 13.15], [3.274, 8.724, 13.136], [6.062, 4.829, 13.222], [4.219, 11.11, 13.198], [0.671, 5.596, 13.822], [5.981, 9.472, 13.902], [3.381, 1.762, 13.957], [0.646, 8.512, 14.13], [3.385, 4.644, 14.182], [6.042, 0.914, 14.254], [7.817, 10.771, 14.762], [5.158, 3.115, 14.84], [2.478, 6.927, 14.745], [2.285, 10.691, 14.884], [7.655, 3.143, 14.873], [4.924, 6.992, 14.872], [1.475, 1.619, 15.388], [6.832, 5.413, 15.44], [4.155, 9.217, 15.46], [1.528, 4.436, 15.83], [6.844, 8.257, 15.851], [4.164, 0.682, 15.931], [1.513, 9.1, 16.528], [4.162, 5.323, 16.484], [6.875, 1.524, 16.515], [0.688, 6.794, 16.423], [3.35, 2.988, 16.554], [6.024, 10.536, 16.528], [3.352, 7.533, 17.195], [6.033, 3.737, 17.157], [0.673, 11.316, 17.15], [6.034, 6.578, 17.509], [0.683, 2.797, 17.532], [3.345, 10.372, 17.559], [7.638, 8.84, 18.175], [2.259, 5.084, 18.148], [4.982, 1.265, 18.194], [5.157, 8.843, 18.197], [7.838, 5.069, 18.152], [2.483, 1.28, 18.186], [4.161, 3.519, 18.787], [6.85, 11.078, 18.806], [1.486, 7.317, 18.781], [4.173, 6.355, 19.224], [6.859, 2.558, 19.23], [1.488, 10.129, 19.244], [6.848, 7.206, 19.843], [1.505, 3.418, 19.829], [4.171, 10.987, 19.871], [6.02, 4.843, 19.812], [0.668, 1.038, 19.832], [3.343, 8.658, 19.865], [0.654, 5.647, 20.479], [3.344, 1.849, 20.5], [6.014, 9.411, 20.544], [3.339, 4.684, 20.834], [6.018, 0.898, 20.889], [0.661, 8.479, 20.888], [4.962, 6.939, 21.485], [7.708, 3.14, 21.48], [2.266, 10.757, 21.545], [2.475, 6.94, 21.493], [5.156, 3.166, 21.473], [7.821, 10.726, 21.54]]}}, {"contact_face": "(110)", "contact_strains_percent": [5.0, 5.0], "area_angstrom2": 68.4, "formula": "Al42As38Rh32Si27", "electron_barrier_eV": 0.92, "hole_barrier_eV": 1.07, "interface_energy_J_per_m2": 1.27, "rough_electron_barriers_at_the_semiconductors_upper_and_lower_faces_from_the_field_in_its_middle_eV": [0.8, 1.04], "k_mesh": [4, 4, 1], "largest_force_eV_per_angstrom": 0.113, "relaxation_settled": true, "thickest_mixed_layer_angstrom": 0.4, "contact_atoms": 59, "contact_atoms_over_3.6_angstrom_from_the_semiconductors": 34, "structure_from_the_learned_potential": {"lattice_angstrom": [[4.014, 5.676, 0.0], [-8.028, 5.676, 0.0], [-0.122, -3.398, 38.231]], "species": ["Rh", "Rh", "Si", "Si", "Si", "Si", "Si", "Si", "Si", "Rh", "Rh", "Si", "Rh", "Rh", "Rh", "Rh", "Rh", "Al", "Si", "Rh", "Al", "Al", "Al", "As", "As", "Al", "As", "As", "Al", "As", "Al", "Al", "Al", "As", "Al", "As", "As", "Al", "As", "Al", "As", "Al", "As", "Al", "As", "Al", "As", "Al", "As", "Al", "As", "Al", "As", "Al", "As", "Al", "As", "Al", "As", "Al", "As", "Al", "As", "Al", "As", "Al", "As", "Al", "As", "Al", "As", "Al", "As", "Al", "As", "Al", "As", "Al", "As", "As", "As", "As", "Al", "Al", "Al", "Al", "Al", "Al", "As", "As", "As", "As", "As", "As", "Al", "Al", "Al", "Al", "Al", "Rh", "Rh", "Si", "Si", "Rh", "Rh", "Rh", "Rh", "Si", "Si", "Rh", "Rh", "Si", "Si", "Si", "Si", "Si", "Rh", "Si", "Rh", "Rh", "Rh", "Rh", "Rh", "Rh", "Rh", "Si", "Si", "Si", "Si", "Si", "Si", "Si", "Si", "Rh", "Rh", "Rh", "Rh", "Rh", "Rh"], "cartesian_positions_angstrom": [[-6.032, 5.13, -16.343], [-2.0, 2.258, -16.312], [-4.289, 10.034, -16.247], [-0.236, 7.206, -16.237], [-3.152, 4.294, -15.708], [0.765, 1.503, -15.664], [-4.17, 7.11, -15.248], [-0.231, 4.424, -15.157], [2.145, 6.183, -14.671], [-1.881, 6.534, -14.655], [1.969, 3.764, -14.647], [-2.012, 9.064, -14.588], [-3.594, 10.941, -14.035], [-4.463, 5.107, -13.981], [0.675, 8.039, -13.835], [-0.403, 2.42, -13.801], [-3.752, 8.126, -13.19], [-6.07, 6.937, -13.16], [-2.098, 4.332, -13.073], [0.061, 5.261, -12.865], [-1.346, 7.38, -12.342], [2.12, 6.742, -12.155], [1.578, 3.575, -12.03], [-4.069, 3.978, -11.802], [-4.141, 10.112, -11.799], [0.001, 5.572, -10.308], [-6.047, 7.208, -10.211], [-2.016, 7.03, -10.01], [-4.039, 5.706, -9.998], [1.997, 7.021, -9.789], [-3.957, 11.435, -9.774], [-6.038, 8.509, -8.064], [-1.98, 8.482, -8.035], [0.014, 4.284, -8.123], [-1.991, 2.925, -7.971], [-4.045, 4.274, -8.012], [-3.981, 9.859, -7.949], [-4.014, 5.676, -6.021], [-2.007, 7.095, -6.021], [-8.028, 5.676, -6.021], [-6.021, 7.095, -6.021], [0.0, 5.676, -6.021], [-2.007, 1.419, -6.021], [-2.007, 8.514, -4.014], [-4.014, 4.257, -4.014], [-6.021, 8.514, -4.014], [-4.014, 9.934, -4.014], [-2.007, 2.838, -4.014], [0.0, 4.257, -4.014], [-4.014, 5.676, -2.007], [-2.007, 7.095, -2.007], [0.0, 0.0, -2.007], [-6.021, 7.095, -2.007], [0.0, 5.676, -2.007], [-2.007, 1.419, -2.007], [-2.007, 8.514, 0.0], [-4.014, 4.257, 0.0], [-6.021, 8.514, 0.0], [-4.014, 9.934, 0.0], [-2.007, 2.838, 0.0], [0.0, 4.257, 0.0], [-4.014, 5.676, 2.007], [-2.007, 7.095, 2.007], [-8.028, 5.676, 2.007], [-6.021, 7.095, 2.007], [0.0, 5.676, 2.007], [-2.007, 1.419, 2.007], [-2.007, 8.514, 4.014], [-4.014, 4.257, 4.014], [2.007, 2.838, 4.014], [-4.014, 9.934, 4.014], [-2.007, 2.838, 4.014], [0.0, 4.257, 4.014], [-4.014, 5.676, 6.021], [-2.007, 7.095, 6.021], [-8.028, 5.676, 6.021], [-6.021, 7.095, 6.021], [0.0, 5.676, 6.021], [-2.007, 1.419, 6.021], [0.025, 4.224, 7.953], [-4.021, 9.907, 7.987], [-4.044, 4.213, 8.022], [-2.011, 2.889, 7.99], [-5.998, 8.482, 8.085], [-2.046, 8.47, 8.101], [-0.039, 5.873, 9.714], [-3.995, 11.433, 9.857], [-3.963, 5.708, 9.924], [2.012, 7.214, 10.075], [-5.987, 7.06, 10.171], [-2.032, 7.175, 10.22], [-0.056, 4.477, 11.648], [-4.433, 10.152, 11.873], [-4.102, 4.535, 12.274], [1.865, 6.264, 12.406], [-1.853, 3.337, 12.618], [-5.381, 6.761, 12.647], [-2.422, 6.846, 12.949], [1.53, 3.572, 13.162], [-0.164, 5.944, 13.805], [-4.107, 8.587, 13.819], [-3.996, 11.16, 13.978], [-0.146, 8.295, 14.061], [-1.66, 1.746, 14.541], [-5.627, 4.593, 14.565], [-2.748, 4.578, 14.61], [-6.746, 7.357, 14.653], [-0.403, 3.774, 15.235], [-4.386, 6.61, 15.319], [1.998, 4.585, 15.397], [-2.039, 7.446, 15.439], [-3.361, 9.377, 15.976], [0.615, 6.448, 16.014], [-4.378, 3.757, 16.447], [-0.376, 0.899, 16.434], [-2.074, 5.657, 17.018], [-2.011, 3.314, 17.017], [-6.103, 8.481, 17.021], [-6.013, 6.11, 17.059], [-4.503, 10.234, 17.805], [-0.484, 7.409, 17.82], [0.534, 4.593, 17.888], [-3.474, 7.424, 17.918], [-0.138, 1.74, 18.628], [-4.134, 4.56, 18.666], [1.646, 6.637, 18.689], [-2.363, 9.476, 18.683], [-5.302, 6.592, 19.249], [-1.304, 3.762, 19.24], [1.697, 3.725, 19.714], [-2.345, 6.525, 19.734], [-4.052, 11.339, 20.296], [-0.077, 8.476, 20.313], [-4.031, 8.981, 20.325], [-0.032, 6.104, 20.319], [-6.518, 7.398, 21.04], [-2.505, 4.524, 21.092], [-1.469, 1.734, 21.145], [-5.495, 4.591, 21.19]]}, "structure_relaxed_in_r2scan": {"lattice_angstrom": [[4.014, 5.676, 0.0], [-8.028, 5.676, 0.0], [-0.135, -3.37, 38.209]], "species": ["Rh", "Rh", "Si", "Si", "Si", "Si", "Si", "Si", "Si", "Rh", "Rh", "Si", "Rh", "Rh", "Rh", "Rh", "Rh", "Al", "Si", "Rh", "Al", "Al", "Al", "As", "As", "Al", "As", "As", "Al", "As", "Al", "Al", "Al", "As", "Al", "As", "As", "Al", "As", "Al", "As", "Al", "As", "Al", "As", "Al", "As", "Al", "As", "Al", "As", "Al", "As", "Al", "As", "Al", "As", "Al", "As", "Al", "As", "Al", "As", "Al", "As", "Al", "As", "Al", "As", "Al", "As", "Al", "As", "Al", "As", "Al", "As", "Al", "As", "As", "As", "As", "Al", "Al", "Al", "Al", "Al", "Al", "As", "As", "As", "As", "As", "As", "Al", "Al", "Al", "Al", "Al", "Rh", "Rh", "Si", "Si", "Rh", "Rh", "Rh", "Rh", "Si", "Si", "Rh", "Rh", "Si", "Si", "Si", "Si", "Si", "Rh", "Si", "Rh", "Rh", "Rh", "Rh", "Rh", "Rh", "Rh", "Si", "Si", "Si", "Si", "Si", "Si", "Si", "Si", "Rh", "Rh", "Rh", "Rh", "Rh", "Rh"], "cartesian_positions_angstrom": [[-6.032, 5.091, -16.326], [-1.976, 2.228, -16.309], [-4.277, 10.005, -16.254], [-0.226, 7.175, -16.241], [-3.117, 4.273, -15.677], [0.775, 1.479, -15.668], [-4.155, 7.073, -15.255], [-0.224, 4.417, -15.138], [2.179, 6.156, -14.69], [-1.883, 6.474, -14.651], [1.975, 3.72, -14.63], [-1.975, 9.013, -14.618], [-3.592, 10.914, -14.031], [-4.474, 5.06, -13.972], [0.647, 8.035, -13.873], [-0.4, 2.384, -13.813], [-3.706, 8.124, -13.187], [-6.035, 6.942, -13.232], [-2.073, 4.326, -13.104], [0.076, 5.255, -12.842], [-1.331, 7.357, -12.351], [2.12, 6.718, -12.178], [1.537, 3.569, -11.98], [-3.993, 3.96, -11.793], [-4.159, 10.102, -11.815], [-0.002, 5.57, -10.299], [-6.064, 7.234, -10.178], [-2.009, 7.041, -9.997], [-4.051, 5.741, -10.03], [1.974, 7.044, -9.804], [-3.991, 11.45, -9.782], [-6.049, 8.523, -8.042], [-1.982, 8.502, -8.033], [0.005, 4.295, -8.101], [-2.001, 2.931, -7.976], [-4.048, 4.298, -8.026], [-3.989, 9.873, -7.949], [-4.014, 5.676, -6.021], [-2.007, 7.095, -6.021], [-8.028, 5.676, -6.021], [-6.021, 7.095, -6.021], [0.0, 5.676, -6.021], [-2.007, 1.419, -6.021], [-2.007, 8.514, -4.014], [-4.014, 4.257, -4.014], [-6.021, 8.514, -4.014], [-4.014, 9.934, -4.014], [-2.007, 2.838, -4.014], [0.0, 4.257, -4.014], [-4.014, 5.676, -2.007], [-2.007, 7.095, -2.007], [0.0, 0.0, -2.007], [-6.021, 7.095, -2.007], [0.0, 5.676, -2.007], [-2.007, 1.419, -2.007], [-2.007, 8.514, 0.0], [-4.014, 4.257, 0.0], [-6.021, 8.514, 0.0], [-4.014, 9.934, 0.0], [-2.007, 2.838, 0.0], [0.0, 4.257, 0.0], [-4.014, 5.676, 2.007], [-2.007, 7.095, 2.007], [-8.028, 5.676, 2.007], [-6.021, 7.095, 2.007], [0.0, 5.676, 2.007], [-2.007, 1.419, 2.007], [-2.007, 8.514, 4.014], [-4.014, 4.257, 4.014], [2.007, 2.838, 4.014], [-4.014, 9.934, 4.014], [-2.007, 2.838, 4.014], [0.0, 4.257, 4.014], [-4.014, 5.676, 6.021], [-2.007, 7.095, 6.021], [-8.028, 5.676, 6.021], [-6.021, 7.095, 6.021], [0.0, 5.676, 6.021], [-2.007, 1.419, 6.021], [0.023, 4.212, 7.939], [-4.006, 9.888, 7.968], [-4.041, 4.206, 8.01], [-2.009, 2.879, 7.999], [-5.994, 8.477, 8.098], [-2.038, 8.452, 8.108], [-0.036, 5.847, 9.718], [-3.975, 11.406, 9.844], [-3.955, 5.69, 9.928], [2.033, 7.143, 9.993], [-5.971, 7.05, 10.164], [-2.028, 7.157, 10.222], [-0.018, 4.397, 11.61], [-4.419, 10.182, 11.892], [-4.138, 4.521, 12.312], [1.873, 6.343, 12.378], [-1.799, 3.527, 12.811], [-5.422, 6.752, 12.697], [-2.418, 6.862, 13.014], [1.558, 3.624, 13.184], [-0.135, 5.923, 13.801], [-4.131, 8.551, 13.836], [-4.022, 11.185, 13.997], [-0.118, 8.308, 14.04], [-1.676, 1.77, 14.546], [-5.65, 4.627, 14.564], [-2.815, 4.709, 14.726], [-6.796, 7.388, 14.689], [-0.394, 3.787, 15.278], [-4.391, 6.63, 15.34], [2.043, 4.629, 15.406], [-1.96, 7.536, 15.448], [-3.387, 9.404, 15.968], [0.632, 6.494, 16.031], [-4.408, 3.731, 16.452], [-0.383, 0.9, 16.448], [-2.072, 5.662, 16.994], [-2.015, 3.282, 17.02], [-6.066, 8.499, 17.018], [-6.019, 6.128, 17.057], [-4.503, 10.246, 17.834], [-0.507, 7.4, 17.87], [0.53, 4.586, 17.864], [-3.49, 7.427, 17.882], [-0.134, 1.737, 18.634], [-4.138, 4.569, 18.646], [1.646, 6.614, 18.705], [-2.357, 9.451, 18.687], [-5.296, 6.606, 19.242], [-1.29, 3.76, 19.23], [1.689, 3.714, 19.702], [-2.343, 6.524, 19.715], [-4.045, 11.331, 20.285], [-0.071, 8.474, 20.294], [-4.03, 8.963, 20.32], [-0.04, 6.077, 20.339], [-6.521, 7.399, 21.047], [-2.512, 4.517, 21.076], [-1.476, 1.727, 21.126], [-5.507, 4.609, 21.18]]}}], "notes_on_the_results": {"notes": ["the search could add or remove atoms at the chemical potentials given, as if from a reservoir, and the interface energy includes what that gained; had the two crystals been their only source, with pure elements left over, the same cells would give 1.94 J/m², or less if those elements reacted in turn"]}, "run_times": ["structure search with the learned potential PET-MAD, 3 runs (139 to 194 atoms): 717 to 1,599 s each on 16 vCPUs (AMD EPYC).", "r²SCAN relaxation in our DFT code, 3 runs (139 to 194 atoms): 105 to 349 s each on 16 vCPUs (AMD EPYC).", "r²SCAN single point in our DFT code (194 atoms): 843 s on 16 vCPUs (AMD EPYC).", "r²SCAN single point in our DFT code, 2 runs (139 to 192 atoms): 153 to 203 s each on 16 vCPUs (AMD EPYC)."]}